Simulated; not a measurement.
{"formula": "C6H10BaNiO11", "space_group": "Cc", "property": "magnetic ground state among collinear orders", "method": {"name": "r²SCAN+U+rVV10 (U = 2.4 eV on Ni)", "program": "dft", "known_error": "On oxides and halides with a U in our tests, it told rightly whether a magnet has a net moment or is an antiferromagnet in 158 of 184, missed measured ordered moments by 0.3 μB on average, and gave an order to 10 of 11 that really have none. Its competing phases and elements may have used one too. Put on one zero, their energies agreed within 0.13 meV per atom in nine of ten, but about one magnetic run in fifty ended in another state."}, "notes": ["The moments are spins alone, and a site's is that within a sphere whose radius is about 0.4 of its atom's shortest bond.", "In our tests on oxides of divalent Mn or Ni, the gap in r²SCAN with a U was mostly too narrow, by up to 1.8 eV."], "caution": "Some of these results are doubtful; see the notes after them.", "structure": {"cell": {"a": 11.979, "b": 13.852, "c": 7.086, "beta": 90.87}, "sites": [["Ba", "4a", 0.0009, 0.0872, 0.0023], ["Ni", "4a", 0.2395, 0.2536, 0.1347], ["H", "4a", 0.048, 0.3238, 0.211], ["H", "4a", 0.0678, 0.1557, 0.6008], ["H", "4a", 0.1187, 0.4316, 0.9056], ["H", "4a", 0.1226, 0.325, 0.392], ["H", "4a", 0.1584, 0.4442, 0.6654], ["H", "4a", 0.296, 0.1011, 0.9543], ["H", "4a", 0.3685, 0.0587, 0.5537], ["H", "4a", 0.3705, 0.1835, 0.8757], ["H", "4a", 0.4057, 0.0885, 0.3197], ["H", "4a", 0.445, 0.3803, 0.0756], ["C", "4a", 0.1385, 0.2972, 0.7628], ["C", "4a", 0.1705, 0.4021, 0.7935], ["C", "4a", 0.2326, 0.0744, 0.3555], ["C", "4a", 0.2907, 0.4109, 0.8629], ["C", "4a", 0.3472, 0.1045, 0.4334], ["C", "4a", 0.3657, 0.2097, 0.4832], ["O", "4a", 0.0201, 0.0985, 0.6201], ["O", "4a", 0.1201, 0.2686, 0.5981], ["O", "4a", 0.1219, 0.3434, 0.2568], ["O", "4a", 0.1324, 0.2419, 0.9058], ["O", "4a", 0.1745, 0.1334, 0.2585], ["O", "4a", 0.2027, 0.0103, 0.8886], ["O", "4a", 0.32, 0.3595, 0.0027], ["O", "4a", 0.3446, 0.1553, 0.9936], ["O", "4a", 0.3413, 0.2742, 0.3631], ["O", "4a", 0.3554, 0.4679, 0.7822], ["O", "4a", 0.4112, 0.2303, 0.6401]], "relaxed_in": "r²SCAN+U+rVV10 (U = 2.4 eV on Ni)", "starting_structure": "a measured one from the Crystallography Open Database"}, "values": {"magnetic_order": "ferromagnetic", "kind_of_order_is_decided_in_this_method": false, "net_moment_μB_per_formula_unit": 2.0, "magnetisation_T": 0.079, "site_moments_μB": {"Ni": 1.71}, "list_of_orders": [{"order": "spins opposed in none of the Ni–Ni pairs at 6.91 Å, all at 7.01 Å and half at 7.69 Å", "energy_meV_per_magnetic_atom": -0.1}, {"order": "spins opposed in all of the Ni–Ni pairs at 6.91 Å, all at 7.01 Å and all at 7.69 Å", "energy_meV_per_magnetic_atom": 0.0}, {"order": "spins opposed in all of the Ni–Ni pairs at 6.91 Å, all at 7.01 Å and none at 7.69 Å", "energy_meV_per_magnetic_atom": 0.0}, {"order": "spins opposed in half of the Ni–Ni pairs at 6.91 Å, half at 7.01 Å and half at 7.69 Å", "energy_meV_per_magnetic_atom": 0.0}, {"order": "parallel spins", "energy_meV_per_magnetic_atom": 0}]}, "ground_state": {"method": "r²SCAN+U+rVV10", "program": "dft", "energy_above_hull_meV_per_atom": 70}, "notes_on_the_results": {"notes": ["By their coarse meshes of k-points, the list's energies can be several meV off.", "The lowest orders that were compared lie within 1 meV per magnetic atom of each other, so in this method the crystal would order only below about 10 K, if at all, unless other pairs of spins couple more strongly.", "The magnetic order is undecided, since the lowest states are too close to rank with confidence. One of them has opposed spins and no net moment, and the values are for another.", "This is the lowest state found from ten collinear starts. The list's distances and energies, per Ni, are from rougher runs with fewer k-points, on the structure relaxed from parallel spins. The differences below zero are too small for those runs to tell, and weren't followed up. The list leaves out further states, from 0.0 up."]}}